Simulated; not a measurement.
{"title": "A matched pair for the selective deposition of Ru: Ru(tmm)(CO)₃, with ethanedithiol as the inhibitor, on Ru(0001) and on SiOCH", "precursor": "Ru(tmm)(CO)₃ [tricarbonyl(trimethylenemethane)ruthenium]", "inhibitor": "ethanedithiol [1,2-ethanedithiol]", "series": ["Selective deposition: Ru(tmm)(CO)₃ [tricarbonyl(trimethylenemethane)ruthenium], after each inhibitor, on two surfaces. The first is bare Ru(0001), and the second is methylated amorphous SiO₂ (a model of SiOCH), with 2.8 Si–CH₃ and 1.4 OH per nm²"], "method": "Plane-wave PAW DFT, on periodic slabs. Learned potentials quenched any glass and proposed the poses and paths, and r²SCAN+rVV10 refined the lowest, so it gives the structures, bond lengths and charges. The other functionals' energies are single points on those structures, with hybrids only where the slab has a gap. A lower pose or path may exist, and only a few sorts of first reaction were searched. On a layer those were up to three sorts at what is left of the surface, and one attack on the inhibitor.", "known_errors": "Such calculations failed our test of whether they predict a measured selectivity. A kinetic rule, which we fixed beforehand, turned their energies into a call of growth on one surface, on the other, or with no selectivity. It was right for 22 of 50 published cases (44%), where always saying “no selectivity” is right for 25. Of the 25 selective cases it got 6 and had 3 backwards, and it called 9 of the other 25 selective. Where all the functionals agreed it was right for 19 of 38. On 24 further cases it got 11, as does that same guess. This tests the slabs, the energies and that rule together, and says nothing of any one energy's accuracy. The simpler comparisons of rates that are given here weren't tested themselves, and neither they nor the methods' agreement should be read as a forecast of whether or where a film grows. Each surface is one small, ideal patch, which is taken to stay as it is. A rate is that of the most reactive site that was found, however scarce, so a face with few such sites can seem as reactive as one with many. Steps, grain boundaries, dirt, later reactions, the precursor's decomposition in the gas and the growth of nuclei are left out, so a ratio of first steps' rates isn't a film's selectivity. This method's transition states missed our check against measurements: r²SCAN+rVV10 put 18 of 19, mostly of small molecules on silicon and metals, lower against the gas than experiments do, and was off by 0.38 eV on average (76% of their mean size, or 3.7 decades in a rate at 250 °C), and rev-vdW-DF2 by 0.30 eV (59%). A second check judged r²SCAN+rVV10's mean errors by pass marks that we fixed beforehand. Its measurements are mostly of small molecules, and its desorptions mostly of weakly bound ones, near 200 K. The 55 free-energy barriers to desorption from metals were 22% off, mostly too high, which passes, but is no better than guessing one value for all (rev-vdW-DF2 was 30% off, mostly too low, and misses). Without Au and Ag r²SCAN+rVV10's error is 32%, which would miss. The 31 on bare oxides and graphite were 18% off, which passes (rev-vdW-DF2 was 29% off, and misses). The 20 prefactors of desorption were 1.5 decades off, mostly too high, which only just passes, but is no better than guessing one value for all. The 16 free-energy barriers to a first reaction on metals were 26% off, mostly too low, which misses (rev-vdW-DF2 was 26% off, mostly too low, and misses). The 14 free-energy barriers to a layer's decomposition on metals were 51% off, mostly too high, which misses, and is no better than guessing one value for all (rev-vdW-DF2 was 50% off, and misses). The worst was four times too high, in a perfect layer that left its fragments no free site, and 3 more layers gave no value. The 10 chances that a precursor reacts at a collision were 4.2 decades off, too high in 8, which misses, and is no better than guessing one value for all (rev-vdW-DF2 was 4.0 decades off, too high in 8, and misses). About half of those references are our estimates from the dose that saturates a face, whereas the calculation is for its best site. The 12 chances that H₂ or CH₄ reacts at a collision with a metal were 1.6 decades off, too high in 12, which passes (rev-vdW-DF2 was 1.0 decades off, too high in 10, and passes). The 43 full layers' densities were 27% off, which misses. On metals the outcome was right for 42 of 43 molecules that react on heating, and 18 of 27 that leave whole, which misses. Another 5 of its slowest cases hadn't ended. No rate was checked for a precursor of Mo, Ru or Hf, on a native oxide, or for any precursor on a layer. The SiOCH slab may not be in its lowest form. ", "definitions": "Energies are electronic ones, in eV, with no zero-point term. A binding energy, a top and a reaction energy count from the surface and the molecule apart, and are negative where they lie lower. A reaction's top is its highest saddle, or what stands in for one, and its products may lie higher still. Its barrier is that top above the whole molecule's bound state, as it's given. No barrier was searched between that state and the gas or a path's start, so the desorption barrier is taken as the binding's size. A reaction's values are those of the site where its path was followed, and its product may lie lower at another. A table of the fastest reaction's rates takes each method's own fastest at each temperature. But on a layer each reaction's way in from the gas was followed too, and gives the top where it's the harder step. A layer's loss counts from the intact layer, with any co-reactant apart. It's that of one of the better-held molecules, so a weaker one may go sooner, and the last ones later. A method that has no value for it is given r²SCAN+rVV10's in the fates. Those and the uptakes are a freshly dosed layer's, before any co-reactant. A star marks what is bound to the surface, and ·H a molecule or ligand that has taken up a hydrogen.", "rates": {"about": "Rates are by transition-state theory, from each named method's energies on r²SCAN+rVV10's structures, with a value for each temperature. The spread is the range of the methods' logarithms. rev-vdW-DF2 and optB88-vdW are close kin, so their agreement shows little. Gases are ideal, with their translation, rigid rotation, symmetry number and spin. Calculated vibrations are r²SCAN+rVV10's harmonic ones, of the whole molecule and of the surface's light atoms that it engages. A small imaginary one counts as real, and any under 50 cm⁻¹ is raised to that. Estimated vibrations come from a rule of ours, which turns a gas's rigid motions into soft vibrations and is fitted to calculated ones, so their prefactors are only typical ones. On 919 calculated states, most of them outside that fit, it misses the free energy's thermal part by 12% on average (about 13-fold in a rate at 280 °C), and by far more with bulky ligands, so it's shifted to match a like calculated state where there is one. For a bulky precursor that is bonded or reacting on an insulator's layer, that shift instead comes from fits of ours to how tightly its structure is held, made on about 4,000 calculated states. With each face left out in turn, they miss those states' thermal part by 5% on average (about threefold in a rate at 250 °C). They're less sure in the most crowded states, and at a top that is no saddle. On a conductor's layer the same fits are used, and are less sure, since they were made on insulators. They're corrected there by half of their mean miss on the clean face, for that precursor or else for others. Every site is taken to cover 0.2 nm², to match the calculated one, to ignore its neighbours and to trap each molecule that strikes it while it's empty. Desorption follows from that by detailed balance. “At once” marks a constant over kT/h, about 10¹³ s⁻¹, where this theory fails and no spread is given. A reaction's rate is how fast an unreacted site is converted for good, if that were its only reaction. A product can fall back until its by-product leaves, or until a further step uses it up, which is assumed to take a second. Only the time that a site spends unreacted is counted, so a rate can exceed that step's. A reaction with no barrier, whose product lies below the bound molecule, is taken straight from the gas, with no wait as that molecule, so its rate is an upper limit. An H atom that splits off an arriving molecule on a metal is assumed not to return. The rate includes the wait for a molecule, so it can't exceed the collisions, and methods that all reach that limit may still differ on the barrier. Tunnelling, other conformers and a weakly bound molecule's free gliding are left out, so the spread isn't the whole error. These are single steps on an ideal face, and not rates of growth.", "celsius": [150, 250, 350], "pressures_Pa": {"precursor": 10, "inhibitor": 100}}, "surfaces": {"Ru(0001)": {"is": "bare Ru(0001)", "work_function_eV": {"r²SCAN+rVV10": 5.15}}, "SiOCH": {"is": "methylated amorphous SiO₂ (a model of SiOCH), with 2.8 Si–CH₃ and 1.4 OH per nm²", "note": "This is one patch of 1.5 nm² of one glass, whose sites differ from each other and from other patches'. It has strained small rings, and hollows about 5 Å deep. Its methyls are all on top, where a real low-k film also has them inside, and often pores.", "slab's_band_edges_from_the_vacuum_eV": {"r²SCAN+rVV10": {"highest_filled": -7.73, "lowest_empty": -1.43}, "HSE06-D3(BJ)": {"highest_filled": -8.57, "lowest_empty": -1.24}}}}, "precursor_on_the_clean_surfaces": {"Ru(0001)": {"doubts": ["Some of these results are doubtful; see the notes after them."], "whole_molecule": {"held_by": "10 bonds between its C and the face's Ru, 3 bonds between its Ru and the face's Ru and 1 bond between its O and the face's Ru", "shortest_distances_Å": {"its C to the face's Ru": 2.0, "its Ru to the face's Ru": 2.66, "its O to the face's Ru": 2.19}, "its_most_stretched_bond": "Ru–C, by 61%", "bader_charge_of_the_bound_molecule_e": -1.39, "binding_energy_eV": {"r²SCAN+rVV10": -4.17, "rev-vdW-DF2": -3.54, "optB88-vdW": -3.2, "spread": "0.97 eV (23%)"}, "vibrations": "calculated", "desorption": {"log10_prefactor_per_second_at_250_C": 18.9, "log10_rate_constant_per_second": {"r²SCAN+rVV10": [-32.3, -22.5, -15.8], "rev-vdW-DF2": [-24.7, -16.3, -10.7], "optB88-vdW": [-20.7, -13.1, -8.0], "spread": [11.6, 9.4, 7.8]}}}, "fastest_reaction_by_r²SCAN+rVV10_at_250_C": {"equation": "Ru(tmm)(CO)₃ → C₇H₅O₃Ru* + H*, by C–H scission", "doubts": ["Its top is the highest structure on the lowest way through all that DFT's search calculated, and may be no true saddle.", "Some of these results are doubtful; see the notes after them."], "sort": "scission of one of its C–H bonds", "lengths_at_its_top_Å": {"C–H, parting": 1.57}, "bader_charge_of_the_gas's_atoms_at_its_end_e": -1.74, "reaction_energy_eV": {"r²SCAN+rVV10": -4.55, "rev-vdW-DF2": -3.88, "optB88-vdW": -3.49, "spread": "1.06 eV (23%)"}, "vibrations": "calculated", "log10_prefactor_per_second_at_250_C": 13.1, "notes_on_the_results": {"doubts": ["An approximate top stands in for its transition state, so its rate is rough."]}}, "other_reactions": [{"equation": "Ru(tmm)(CO)₃ → Ru(tmm)(CO)₂* + CO*", "doubts": ["Some of these results are doubtful; see the notes after them."], "r²SCAN+rVV10": {"reaction_energy_eV": -4.26}, "notes_on_the_results": {"doubts": ["At 250 °C its product mostly falls back.", "Its top has no imaginary vibration among the atoms that were moved, so it's very flat, or needs more of the face to move.", "Its reaction energy is that of a lower form of the product, to which no way was calculated."]}}], "notes_on_the_results": {"doubts": ["The bound molecule has a bond far longer than in the gas (Ru–C, by 61%), so it's only loosely called whole. Its binding, and the barriers that count from it, are those of a molecule that has already opened or partly come apart."]}}, "SiOCH": {"cell": "1.45 nm², 109 atoms before the gas, 1×1 k-points and 540 eV", "whole_molecule": {"held_by": "1 hydrogen bond between its O and the face's H", "shortest_distances_Å": {"its O to the face's H": 2.1}, "bader_charge_of_the_bound_molecule_e": 0.0, "binding_energy_eV": {"r²SCAN+rVV10": -0.62, "rev-vdW-DF2": -0.55, "optB88-vdW": -0.78, "HSE06-D3(BJ)": -0.7, "ωB97M-V": -0.64, "spread": "0.23 eV (37%)"}, "vibrations": "calculated", "desorption": {"log10_prefactor_per_second_at_250_C": 17.4, "log10_rate_constant_per_second": {"r²SCAN+rVV10": [11.4, 12.6, "at once"], "rev-vdW-DF2": [12.3, "at once", "at once"], "optB88-vdW": [9.5, 11.0, 12.0], "HSE06-D3(BJ)": [10.5, 11.8, 12.7], "ωB97M-V": [11.2, 12.4, "at once"], "spread": [2.8, null, null]}}}, "fastest_reaction_by_r²SCAN+rVV10_at_250_C": {"equation": "O–H* + Ru(tmm)(CO)₃ → O–Ru(CO)₃(tmm·H)*", "doubts": ["Some of these results are doubtful; see the notes after them."], "sort": "addition of the face's O–H to its tmm ligand and its Ru", "lengths_at_its_top_Å": {"O–H, parting": 0.99, "H–C, forming": 1.87, "Ru–O, forming": 2.7}, "bader_charge_of_the_gas's_atoms_at_its_end_e": 0.73, "reaction_energy_eV": {"r²SCAN+rVV10": -0.94, "rev-vdW-DF2": -0.77, "optB88-vdW": -1.09, "HSE06-D3(BJ)": -0.95, "ωB97M-V": -1.05, "spread": "0.32 eV (34%)"}, "vibrations": "calculated", "log10_prefactor_per_second_at_250_C": 13.0, "notes_on_the_results": {"doubts": ["By r²SCAN+rVV10 at 250 °C its product mostly falls back, so its rate rests on the assumed further step, and would be higher if that is quicker.", "Its saddle is very loose, or another motion's.", "Its reaction energy is that of a lower form of the product, to which no way was calculated."]}}, "other_reactions": [{"equation": "Ru(tmm)(CO)₃ → Ru(tmm)(CO)₂* + CO", "r²SCAN+rVV10": {"reaction_energy_with_the_by_product_in_the_gas_eV": 1.17}}]}}, "inhibitor_on_the_clean_surfaces": {"Ru(0001)": {"whole_molecule": {"held_by": "4 bonds between its S and the face's Ru", "shortest_distances_Å": {"its S to the face's Ru": 2.27}, "its_most_stretched_bond": "C–S, by 4%", "bader_charge_of_the_bound_molecule_e": -0.1, "binding_energy_eV": {"r²SCAN+rVV10": -2.97, "rev-vdW-DF2": -2.58, "optB88-vdW": -2.36, "spread": "0.61 eV (21%)"}, "vibrations": "calculated", "desorption": {"log10_prefactor_per_second_at_250_C": 19.2, "log10_rate_constant_per_second": {"r²SCAN+rVV10": [-15.3, -8.7, -4.3], "rev-vdW-DF2": [-10.7, -5.0, -1.1], "optB88-vdW": [-8.1, -2.9, 0.7], "spread": [7.2, 5.8, 5.0]}}}, "fastest_reaction_by_r²SCAN+rVV10_at_250_C": {"equation": "ethanedithiol → C₂H₅S₂* + H*, by S–H scission", "doubts": ["Some of these results are doubtful; see the notes after them."], "sort": "scission of its S–H bond", "bader_charge_of_the_gas's_atoms_at_its_end_e": -0.63, "reaction_energy_eV": {"r²SCAN+rVV10": -4.4, "rev-vdW-DF2": -3.91, "optB88-vdW": -3.63, "spread": "0.77 eV (18%)"}, "vibrations": "calculated", "notes_on_the_results": {"doubts": ["No barrier was found on the path to its product, so its rate is an upper limit.", "Its reaction energy is that of a lower form of the product, to which no way was calculated."]}}, "other_reactions": [{"equation": "ethanedithiol → C₂H₅S₂* + H*, by C–H scission", "doubts": ["Some of these results are doubtful; see the notes after them."], "r²SCAN+rVV10": {"reaction_energy_eV": -3.56}, "notes_on_the_results": {"doubts": ["Its reaction energy is that of a lower form of the product, to which no way was calculated."]}}]}, "SiOCH": {"cell": "1.45 nm², 109 atoms before the gas, 1×1 k-points and 540 eV", "whole_molecule": {"held_by": "1 hydrogen bond between its S and the face's H", "shortest_distances_Å": {"its S to the face's H": 2.28}, "bader_charge_of_the_bound_molecule_e": 0.07, "binding_energy_eV": {"r²SCAN+rVV10": -0.8, "rev-vdW-DF2": -0.78, "optB88-vdW": -0.99, "HSE06-D3(BJ)": -0.95, "ωB97M-V": -0.82, "spread": "0.21 eV (26%)"}, "vibrations": "calculated", "desorption": {"log10_prefactor_per_second_at_250_C": 16.3, "log10_rate_constant_per_second": {"r²SCAN+rVV10": [8.2, 9.8, 10.8], "rev-vdW-DF2": [8.5, 10.0, 11.0], "optB88-vdW": [6.0, 8.0, 9.3], "HSE06-D3(BJ)": [6.5, 8.4, 9.6], "ωB97M-V": [8.0, 9.6, 10.7], "spread": [2.5, 2.0, 1.7]}}}, "fastest_reaction_by_r²SCAN+rVV10_at_250_C": {"equation": "OH* + ethanedithiol → C₂H₅S₂* + H₂O", "doubts": ["Some of these results are doubtful; see the notes after them."], "sort": "condensation of its S–H with the face's O–H group", "lengths_at_its_top_Å": {"S–H, parting": 1.76, "Si–O, parting": 1.77, "H–O, forming": 1.13, "Si–S, forming": 2.45}, "reaction_energy_with_the_by_product_in_the_gas_eV": {"r²SCAN+rVV10": 0.28, "rev-vdW-DF2": 0.23, "optB88-vdW": 0.1, "HSE06-D3(BJ)": 0.08, "ωB97M-V": 0.22, "spread": "0.20 eV (71%)"}, "desorption_barrier_of_the_by_product_eV": {"r²SCAN+rVV10": 0.3, "rev-vdW-DF2": 0.21, "optB88-vdW": 0.26, "HSE06-D3(BJ)": 0.19, "ωB97M-V": 0.25, "spread": "0.11 eV (37%)"}, "vibrations": "calculated and estimated", "log10_prefactor_per_second_at_250_C": 11.8, "notes_on_the_results": {"doubts": ["Another proposed path, which might be lower, came to nothing in DFT."]}}, "other_reactions": [{"equation": "ethanedithiol → C₂H₅S₂* + H*, by S–H scission, opening one of the face's Si–O bonds", "r²SCAN+rVV10": {"reaction_energy_eV": -0.39}, "notes_on_the_results": {"doubts": ["At 250 °C its product mostly falls back."]}}]}}, "inhibitor_layers": {"Ru(0001)": {"form": "a layer of C₂H₅S₂ from ethanedithiol, held by S–Ru bonds (ethanedithiol → C₂H₅S₂* + ½ H₂)", "molecules_in_the_cell": 5, "molecules_per_nm2": 3.2, "height_Å": 4.2, "bonds_to_the_face": {"S–Ru": {"for_each_molecule": 4.8, "mean_Å": 2.37}}, "share_of_the_face_hidden_from_above": 0.84, "widest_opening_from_above_Å": 1.9, "widest_opening_with_one_missing_Å": 4.2, "energy_of_adding_the_first_eV": {"r²SCAN+rVV10": -3.82, "rev-vdW-DF2": -3.45, "optB88-vdW": -3.25, "spread": "0.57 eV (15%)"}, "loss_by_heat": {"equation": "C₂H₅S₂* → C₂H₄ + HS* + S*", "doubts": ["Some of these results are doubtful; see the notes after them."], "reaction_energy_eV": {"r²SCAN+rVV10": -1.34, "rev-vdW-DF2": -1.4, "optB88-vdW": -1.56, "spread": "0.22 eV (16%)"}, "vibrations": "calculated and estimated", "log10_rate_of_crossing_its_top_per_molecule_per_second": {"r²SCAN+rVV10": [10.9, 11.4, 11.8], "rev-vdW-DF2": [12.2, 12.4, 12.6], "optB88-vdW": [12.6, 12.7, 12.8], "spread": [1.7, 1.3, 1.0]}, "notes_on_the_results": {"doubts": ["Bonds other than its own changed too, and the energies include that.", "In C₂H₅S₂* → C₂H₄ + HS* + S* nothing was followed to the gas. Its products lie where the path ended, which may be far above their lowest places. So the molecule may decompose nearly as fast as it crosses that top.", "Its molecules also rest on the face by a fully bonded N, O or S. Scissions at that atom weren't searched, so the layer may go far sooner than this."]}}}, "SiOCH": {"no_layer": "No layer was built, since by r²SCAN+rVV10 the whole molecule leaves within a second even at 100 °C, and no reaction that was found would leave a lasting product within an hour at 1 kPa and up to 400 °C."}}, "precursor_on_a_full_layer": {"Ru(0001)": {"note": "These take the layer as given, though r²SCAN+rVV10 doesn't show it to stay at 150 or 250 or 350 °C.", "cell": "1.57 nm², with 145 atoms in the slab and its layer, 2×2 k-points and a cutoff of 540 eV", "whole_molecule": {"held_by": "no bond or hydrogen bond, going by distances", "shortest_distances_Å": {"its O to an inhibitor's H": 2.46}, "height_of_its_Ru_above_the_undisturbed_layer's_highest_heavy_atom_Å": 3.2, "bader_charge_of_the_bound_molecule_e": -0.05, "binding_energy_eV": {"r²SCAN+rVV10": -0.48, "rev-vdW-DF2": -0.35, "optB88-vdW": -0.52, "spread": "0.17 eV (35%)"}, "vibrations": "estimated", "desorption": {"log10_rate_constant_per_second": {"r²SCAN+rVV10": ["at once", "at once", "at once"], "rev-vdW-DF2": ["at once", "at once", "at once"], "optB88-vdW": [12.7, "at once", "at once"]}}}, "other_reactions": [{"equation": "Ru(tmm)(CO)₃ → C₇H₅O₃Ru* + H*, by C–H scission", "r²SCAN+rVV10": {"reaction_energy_eV": 0.22}}]}}, "precursor_on_a_layer_with_one_molecule_missing": {"Ru(0001)": {"note": "These take the layer as given, though r²SCAN+rVV10 doesn't show it to stay at 150 or 250 or 350 °C.", "cell": "1.57 nm², with 136 atoms in the slab and its layer, 2×2 k-points and a cutoff of 540 eV", "doubts": ["Some of these results are doubtful; see the notes after them."], "not_searched": ["No further reaction was searched, since in the learned potential the precursor reacts freely with the face itself."], "whole_molecule": {"held_by": "bonding of its C to the face's Ru, bonding of its Ru to the face's Ru, bonding of its O to the face's Ru and hydrogen bonding of its O to an inhibitor's H", "shortest_distances_Å": {"its C to the face's Ru": 2.07}, "height_of_its_Ru_above_the_undisturbed_layer's_highest_heavy_atom_Å": -1.1, "bader_charge_of_the_bound_molecule_e": -1.7, "binding_energy_eV": {"r²SCAN+rVV10": -3.0, "rev-vdW-DF2": -2.53, "optB88-vdW": -2.42, "spread": "0.58 eV (19%)"}, "vibrations": "estimated", "desorption": {"log10_prefactor_per_second_at_250_C": 19.9, "log10_rate_constant_per_second": {"r²SCAN+rVV10": [-15.5, -8.7, -4.1], "rev-vdW-DF2": [-10.0, -4.3, -0.4], "optB88-vdW": [-8.7, -3.2, 0.5], "spread": [6.8, 5.5, 4.6]}}}, "fastest_reaction_by_r²SCAN+rVV10_at_250_C": {"equation": "Ru(tmm)(CO)₃ → Ru(tmm)(CO)₂* + CO*", "doubts": ["Some of these results are doubtful; see the notes after them."], "sort": "scission of its Ru–CO bond", "lengths_at_its_top_Å": {"Ru–C, parting": 3.36}, "reaction_energy_eV": {"r²SCAN+rVV10": -2.51, "rev-vdW-DF2": -2.06, "optB88-vdW": -2.03, "spread": "0.48 eV (19%)"}, "vibrations": "estimated", "log10_prefactor_per_second_at_250_C": 12.4, "notes_on_the_results": {"doubts": ["By r²SCAN+rVV10 at 250 °C its product mostly falls back, so its rate rests on the assumed further step, and would be higher if that is quicker, as when its parts move apart on the metal or one of them desorbs.", "Its saddle wasn't followed down to the reactants and the products.", "Other bonds changed too, or an inhibitor was pushed up, and the energies include that."]}}, "notes_on_the_results": {"doubts": ["The search moved inhibitors by up to 1.7 Å across the face, and the energies include that. No barrier to those moves was calculated, so the layer may block more than this shows."]}}}, "comparison": {"about": "These are calculated steps on ideal slabs, and no forecast of whether or where a film grows, even where the methods agree. A rule that we built on such steps called 22 of 50 published cases of selective deposition rightly (44%), where always saying “no selectivity” gets 25. What follows comes from the same states as the rates above. The precursor's uptake is how often an empty site gains it for at least a second. Where the bound molecule stays that long, every collision is assumed to count, less any that a calculated saddle before that state turns back. Otherwise it's the collisions times the chance of its likeliest reaction that leaves its central atom there. It has a range where a product can fall back or carry that atom off, or where the whole molecule, if it ignored its neighbours, would fill most sites but leaves within a second, as the further step that uses that state up takes a second or no time. Where r²SCAN+rVV10 has a by-product leave within that second, its calculated exit is the further step, and gives no range. By our own criterion the inhibitor stays where a lone molecule takes the layer's form within 100 s at 100 Pa, and then can't return to the gas within a second. A form that loses an H to a metal, or an acidic one to a bare metallic nitride's N or a metal's adsorbed O (whose hop to the metal is assumed), stays instead unless it's over 0.2 eV uphill in free energy, with that H adsorbed or gone as H₂ at 0.1 Pa, and always where we lack the H's energy. The layer is then taken to be complete, unless heat removes one of its molecules, or takes one over the top of a scission on a metal (other than a β hydrogen's), within a second, which may only thin it, and the precursor then has no rate. Nor has it where a form that wouldn't last crosses such a top, or loses one of two fragments other than H, sooner than it returns to the gas. Otherwise, where no form stays the surface is taken to be clean, though a few molecules may still break there, and where only another form does, whose layer wasn't calculated, the precursor has no rate. A layer is full by our own cut-off on what a further molecule gains, and a missing molecule's site is as it was before the inhibitor came. Further bonds, cross-links and reactions of a molecule's leftover ligands are left out, and only a few sorts of loss were searched. A form that has given off a by-product is assumed not to return, though on a hydroxylated oxide it might, by taking a neighbouring OH's proton.", "the_inhibitor's_fate": {"Ru(0001)": {"note": "These leave out a possible way of decomposing, which wasn't searched.", "r²SCAN+rVV10": ["thins or decomposes", "thins or decomposes", "thins or decomposes"], "rev-vdW-DF2": ["thins or decomposes", "thins or decomposes", "thins or decomposes"], "optB88-vdW": ["thins or decomposes", "thins or decomposes", "thins or decomposes"]}, "SiOCH": {"r²SCAN+rVV10": ["reacts too slowly to stay", "reacts too slowly to stay", "reacts too slowly to stay"], "rev-vdW-DF2": ["reacts too slowly to stay", "reacts too slowly to stay", "reacts too slowly to stay"], "optB88-vdW": ["reacts too slowly to stay", "reacts too slowly to stay", "reacts too slowly to stay"], "HSE06-D3(BJ)": ["reacts too slowly to stay", "reacts too slowly to stay", "reacts too slowly to stay"], "ωB97M-V": ["reacts too slowly to stay", "reacts too slowly to stay", "reacts too slowly to stay"]}}, "log10_of_the_precursor's_uptake_on_Ru(0001)_over_that_on_SiOCH": {"without the inhibitor": {"r²SCAN+rVV10": [11.0, 10.3, "8.9 to 11.4"], "rev-vdW-DF2": [11.2, "9.9 to 11.8", "9.0 to 12.7"], "optB88-vdW": [8.2, "7.5 to 8.8", "7.0 to 10.2"], "spread": [3.0, 3.0, 2.5]}}, "at_250_C": {"the inhibitor": "By r²SCAN+rVV10, on Ru(0001) the inhibitor thins or decomposes, and on SiOCH it reacts too slowly to stay. On Ru(0001) heat breaks up a better-held molecule of the layer in very roughly 10^-11 s (C₂H₅S₂* → C₂H₄ + HS* + S*, -1.3 eV), though its fragments may rejoin. What that leaves can differ from the calculated gap.", "without the inhibitor": "By r²SCAN+rVV10, on Ru(0001) the precursor binds by 4.2 eV and stays, and is assumed to be taken up at every collision, which is an upper limit, as any barrier on its way in is left out. On Ru(0001) its bound state already has a bond far longer than in the gas, and so is partly reacted. On SiOCH the precursor is taken up by reacting (O–H* + Ru(tmm)(CO)₃ → O–Ru(CO)₃(tmm·H)*), at about 10^-6 s⁻¹. On SiOCH that reaction may have an easier way than the one that is given, so the rate may be too low. Its calculated uptake is at least tenfold faster on Ru(0001) by all 3 methods."}}, "run_times": {"about": "Measured hours of all the calculations that this pair draws on, most of which other records share. A card is a GPU.", "programs": ["dft", "dft", "PET-MAD-S 1.6.0", "dft-python", "simple-dftd3 1.7"], "r²SCAN+rVV10": {"core_hours": 1236.49}, "rev-vdW-DF2": {"core_hours": 193.91}, "optB88-vdW": {"core_hours": 212.92}, "HSE06-D3(BJ)": {"core_hours": 13.36, "card_hours": 0.05}, "ωB97M-V": {"core_hours": 36.51, "card_hours": 0.1}, "searches, and other runs": {"core_hours": 571.18, "card_hours": 0.26}}}